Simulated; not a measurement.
{"formula": "SnO", "space_group": "P4/nmm", "property": "point defect", "of": {"defect": "interstitial H"}, "method": {"name": "r²SCAN+rVV10 supercell at one k-point, searched from several starting structures in PBEsol, corrected for its size, and set against HSE06's band edges, with the energies of the states that are stable or nearly so from a larger supercell of 100 atoms", "program": "VASP 6.6.1, with our DFT code for the band edges and the permittivity, and pydefect 0.10.1 for the correction", "known_error": "Hydrogen's levels were 0.07 eV from measured ones on average in eight semiconductors; formation energies were 0.5 eV off for Schottky and Frenkel pairs, nearly all in halides, and a like calculation of neutral oxygen vacancies was 0.8 eV off; those tests had no larger supercell and no host whose gap r²SCAN closes."}, "notes": ["Charges from +1 to −1 were calculated, in a supercell of 48 atoms whose images lie 9.7 Å apart. There, at one mean-value k-point, away from Γ, VASP relaxed eleven defect structures with PBEsol, and then, with r²SCAN+rVV10, the best at each charge that the defect held. A relaxation stops, often at its first step in the second functional, once it is predicted to gain under 4 meV more in the first or 8 meV in the second, and that gain is counted. One that runs out of steps may have up to 50 meV left. The size correction (after Kumagai and Oba) uses a static permittivity of 12 to 22 by axis, from our DFT code's perturbation theory with r²SCAN. That functional gives this crystal next to no gap, so the permittivity is a rough one, from a coarse k-mesh that avoids the points of high symmetry.", "H₂ is taken as no richer than at 1000 K and 1 bar, and all else is at 0 K. Steam and hydrogen's other gaseous compounds are counted only as solids at 0 K, so in a crystal that hydrogen reduces easily the true formation energy is higher.", "The values leave out spin–orbit coupling."], "caution": "Some of these results are doubtful; see the notes after them.", "structure": {"origin_choice": 2, "cell": {"a": 3.794, "c": 4.767}, "sites": [["Sn", "2c", 0.25, 0.25, 0.2403], ["O", "2a", 0.75, 0.25, 0]], "relaxed_in": "r²SCAN+rVV10", "starting_structure": "a measured one from the Crystallography Open Database"}, "values": {"host_band_gap_eV": 0.27, "stable_charges": [1, 0], "transition_levels": [{"charges": "+1/0", "above_valence_band_eV": 0.26, "below_conduction_band_eV": 0.01, "kind": "shallow donor"}], "formation_energy_with_fermi_level_at_valence_band_top_eV": {"+1": 1.74, "0": 2.0, "-1": 2.65}, "formation_energy_with_fermi_level_in_mid_gap_eV": 1.88, "growth_for_these_energies": {"favours_the_defect": "most", "chemical_potentials_from_elements_at_0_K_eV": {"H": -0.71}, "in_equilibrium_with": ["H₂ gas at 1000 K and 1 bar"]}}, "ground_state": {"method": "r²SCAN+rVV10", "program": "our DFT code", "energy_above_hull_meV_per_atom": 39, "magnetic_order": "none"}, "notes_on_the_results": {"notes": ["Aligned by the mean electrostatic potential, HSE06's valence-band top lies 0.16 eV below r²SCAN+rVV10's, and its conduction-band bottom 0.09 eV above r²SCAN+rVV10's, whose gap is 0.02 eV with the supercell's settings. Since its bands meet or nearly do, r²SCAN+rVV10's edges needn't be the same states as HSE06's, so whatever rests on them is rough. Unless it is said below, a deep level stays put while those edges move, so its depth changes by that edge's shift.", "With r²SCAN+rVV10, VASP also relaxed the states that are stable or nearly so in a larger supercell, of 100 atoms whose images lie 12.3 Å apart, and corrected them likewise. That changed their energies by +0.01 eV at +1. The results include those changes, while the structures and any other state's energy are the first cell's. Counting from the valence-band top, the first cell alone gave (+1/0) shallow, about 0.011 eV from the conduction-band bottom by a hydrogen-like model.", "The level (+1/0) is shallow: no deeper state of its electron was found by a search that began in PBEsol, and a hydrogen-like model with a calculated band mass of 0.28 free-electron masses binds it by roughly 0.011 eV. No negative state was found to be stable in the gap (though the crossing (+1/−1) lies only 0.19 eV inside the conduction band).", "At a charge of +1, it has 1 O at 1.00 Å, and one O atom has moved 0.7 Å towards it.", "At a charge of −1 it or the atoms near it can rearrange, but the best such structure that was found misses being stable by 0.38 eV where it comes nearest: it has 4 Sn at 2.19 to 2.30 Å and 2 O at 2.42 to 2.46 Å.", "With so narrow a gap in r²SCAN the bands are far from parabolic, so the band mass is rough, and so is a shallow level's depth. Only the nearest neighbours are listed, so longer bonds may be left out.", "The remaining notes are on the crystal's structure and ground state.", "Only estimates put some other structures of this formula higher, so one may still be lower. They rest partly on a stored DFT result in our DFT code's r²SCAN+rVV10, and partly on structures that a learned potential relaxed, and DFT didn't.", "The ground state's bands, in r²SCAN+rVV10, touch or overlap only slightly, and that functional can close a real gap."]}, "run_times": {"this_property": ["Our DFT code, r²SCAN single point, 2 runs (4 atoms): 3 s (150 k-points) and 3 s (588 k-points) on 4 vCPUs (AMD EPYC).", "Our DFT code, r²SCAN single point with band energies, 3 runs (4 atoms): from 3 s (320 k-points, bands at 12 k-points) to 4 s (320 k-points, bands at 175 k-points) on 4 vCPUs (AMD EPYC), summing to 10 s.", "Our DFT code, r²SCAN single point with band energies (4 atoms, 320 k-points, bands at 899 k-points): 4 s on 16 vCPUs (AMD EPYC).", "Our DFT code, HSE06 single point with band energies (4 atoms, 216 k-points, bands at 1 k-point): 10 s on 16 vCPUs (AMD EPYC).", "Our DFT code, r²SCAN DFPT permittivity and Born charges with their ground state (4 atoms, 108 k-points): 29 s on 4 vCPUs (AMD EPYC).", "Our DFT code, r²SCAN DFPT Γ-point phonons with their ground state (4 atoms, 108 k-points): 23 s on 4 vCPUs (AMD EPYC).", "pydefect, finite-size charge corrections, 12 runs: 2 to 3 s each on 4 vCPUs, summing to 25 s.", "Its runs, timed or not, include those on the perfect crystal, and any on an element, but not those behind its hull of competing phases."]}}